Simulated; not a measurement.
{"formula": "CrUF6", "space_group": "C2/m", "property": "effective masses", "method": {"name": "r²SCAN+U without spin–orbit coupling or phonons, as the bare bands' conductivity masses, averaged over each edge's carriers at 300 K", "program": "The DFT code and BoltzTraP2 26.3.1"}, "notes": ["A carrier's mass is the harmonic mean over directions.", "The distance to the next band is the least at one k-point, among the states within 0.1 eV of the edge.", "A density-of-states mass is that of one band with both spins which would hold as many carriers.", "The moments are held in their order, which a real crystal may have lost at 300 K. Another order, even of nearly the same energy, can halve or double a heavy mass.", "Values are capped at 50 mₑ. A heavier mass is only rough, and the interpolation's noise can make it far too light.", "These masses can depend strongly on the U, and with the same U two codes differed by a quarter in one of our tests. Real carriers in such a crystal may hop as small polarons, which are left out.", "In reality an actinide's 5f bands are much changed by spin–orbit coupling and by correlation, which are left out, so the figures for any edge that is made of them are only a rough guide.", "Coordinates of k are in the reciprocal axes of the conventional cell.", "The remaining notes are on the crystal's structure and ground state.", "The ground state's moments on uranium are the spins alone, without the orbital moments that spin–orbit coupling brings. The real moments on uranium, and their order, may be quite different, or they may vanish.", "In our tests on five chlorides and bromides, the gap in r²SCAN with a U was up to 1.5 eV too narrow. We have tested no fluoride, whose gap may be several eV too narrow.", "r²SCAN+U can choose the wrong magnetic order, or give one to a crystal that really has none.", "With a U, an order of the d orbitals can distort a crystal far more than it really does."], "caution": "Some of these results are doubtful; see the notes after them.", "values": {"electron_mass_mₑ": 3.0, "electron_masses_by_direction_mₑ": {"at 3° from the normal to the bc plane": 1.0, "at 3° from c": 47, "along b": "over 50"}, "electron_density_of_states_mass_mₑ": 5.4, "effective_density_of_conduction_states_at_300_K_per_cm3": 3.2e+20, "conduction_bottom_at": "zone-boundary point k = (1, 0, 0)", "distance_to_the_next_conduction_band_of_its_spin_eV": 0.06, "distance_to_the_conduction_bottom_of_the_other_spin_eV": 0.94, "hole_mass_mₑ": 5.3, "hole_masses_by_direction_mₑ": {"at 6° from the normal to the bc plane": 2.1, "along b": 23, "at 6° from c": 28}, "hole_density_of_states_mass_mₑ": 6.6, "effective_density_of_valence_states_at_300_K_per_cm3": 4.2e+20, "valence_top_at": "zone-boundary point k = (1, 0, 0)", "distance_to_the_next_valence_band_of_its_spin_eV": 0.87, "distance_to_the_valence_top_of_the_other_spin_eV": "over 3"}, "structure": {"cell": {"a": 10.32, "b": 5.922, "c": 5.854, "beta": 124.08}, "sites": [["Cr", "2a", 0, 0, 0], ["U", "2d", 0, 0.5, 0.5], ["F", "4i", 0.2569, 0, 0.3472], ["F", "8j", 0.0413, 0.2371, 0.8084]], "relaxed_in": "r²SCAN+U (U = 1 eV on Cr and 1 eV on uranium)", "starting_structure": "a calculated one from the Alexandria database"}, "ground_state": {"method": "r²SCAN+U", "program": "dft", "energy_above_hull_meV_per_atom": 85, "magnetic_order": "ferromagnetic"}, "notes_on_the_results": {"notes": ["Electrons, whose edge lies at the zone-boundary point k = (1, 0, 0): 1.04 mₑ at 3° from the normal to the bc plane, 46.8 at 3° from c and 61 along b, with a harmonic mean of 3.01. Their density-of-states mass, that of one band with both spins which would hold as many carriers as all their valleys do, is 5.43 mₑ. At the edge's own wavevector, the next band of its spin lies 0.33 eV higher. Among the states within 0.1 eV of the edge, that vertical distance falls to about 0.06 eV. The other spin's edge lies about 0.94 eV higher.", "Holes, whose edge lies at the zone-boundary point k = (1, 0, 0): 2.06 mₑ at 6° from the normal to the bc plane, 22.9 along b and 27.5 at 6° from c, with a harmonic mean of 5.31. Their density-of-states mass, that of one band with both spins which would hold as many carriers as all their valleys do, is 6.55 mₑ. At the edge's own wavevector, the next band of its spin lies 1.09 eV lower. Among the states within 0.1 eV of the edge, that vertical distance falls to about 0.87 eV. The other spin's edge lies about 5.28 eV lower.", "The gap of these bands, 0.91 eV, is well under HSE06's, 2.39, so their edges may be other states than the real ones, or have other shapes.", "The remaining notes are on the crystal's structure and ground state.", "The crystal's relaxation moved far from the starting structure.", "The crystal's relaxation began in space group I4/mmm with 8 atoms in the primitive cell, and didn't keep that symmetry."], "on_the_method": {"known_error": "We have no test on magnets or on bands as narrow as its electrons' and holes', whose masses depend strongly on the functional and the U, and whose real carriers often hop as small polarons."}}, "run_times": {"this_property": ["r²SCAN+U single point with band energies, 5 runs (8 atoms, 336 k-points, spin-polarised): from 31 s (bands at 100 k-points) to 71 s (bands at 265 k-points) on 16 vCPUs (Intel Xeon), summing to 3.9 min.", "BoltzTraP2, band interpolation and Boltzmann transport (8 atoms, 4 bands, 623 irreducible k-points): 8 s on 4 vCPUs (Intel Xeon).", "Together these used 62 vCPU-minutes."]}}